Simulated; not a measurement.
{"formula": "Ba2LaUO6", "space_group": "I4/m", "property": "band gap", "method": {"name": "HSE06, without phonons or spin–orbit coupling", "program": "dft", "known_error": "We have no test on such magnets, and in our tests on four magnetic dioxides of actinides HSE06 missed the measured gap by 0.3 eV on average."}, "notes": ["Whether the gap is direct is judged in the zone of the magnetic cell, which is twice as large as the crystal's primitive cell and folds its bands.", "Spin–orbit coupling, which is left out, splits a partly filled f shell, and may change this gap markedly.", "The remaining notes are on the crystal's structure and ground state.", "The ground state's moments on uranium are the spins alone, without the orbital moments that spin–orbit coupling brings. The real moments on uranium, and their order, may be quite different, or they may vanish.", "r²SCAN+U can choose the wrong magnetic order, or give one to a crystal that really has none."], "caution": "The crystal's structure or ground state is in some doubt; see the notes after the results.", "values": {"band_gap_eV": 3.93, "gap_type": "direct", "least_direct_gap_eV": 3.93, "band_gap_with_spin_orbit_eV": null, "sizes_of_the_largest_moments_within_atomic_spheres_μB": {"U": 0.88}}, "structure": {"cell": {"a": 6.241, "c": 9.056}, "sites": [["Ba", "4d", 0, 0.5, 0.25], ["La", "2a", 0, 0, 0], ["U", "2b", 0, 0, 0.5], ["O", "4e", 0, 0, 0.2619], ["O", "8h", 0.1978, 0.331, 0]], "relaxed_in": "r²SCAN+U (U = 1 eV on uranium)", "starting_structure": "a calculated one from the Alexandria database"}, "ground_state": {"method": "r²SCAN+U", "program": "dft", "energy_above_hull_meV_per_atom": 8, "band_gap_eV": 2.75, "band_gap_with_spin_orbit_eV": 2.53, "magnetic_order": "antiferromagnetic", "kind_of_order_is_decided_in_this_method": false}, "notes_on_the_results": {"notes": ["HSE06 with spin–orbit coupling isn't set up here for magnets. The change that the coupling makes in r²SCAN+U would leave a gap of 3.71 eV, but what it does to this partly filled shell there needn't hold in HSE06.", "The remaining notes are on the crystal's structure and ground state.", "The crystal lies 8 meV per atom above another structure of this formula, one built by analogy with a form of Ba₂PrNbO₆, in space group R-3.", "The magnetic order is undecided, since the lowest states are too close to rank with confidence.", "The gap depends on the order: in r²SCAN+U and on the same k-points, another state, with a net moment of 1.0 μB per formula unit, has a gap that is 0.07 eV narrower."]}, "run_times": {"this_property": ["HSE06 single point with band energies, 2 runs (20 atoms, 24 k-points, bands at 5 k-points, spin-polarised): 8.0 to 8.5 min each on 16 vCPUs (AMD EPYC).", "PBEsol+U single point, 2 runs (20 atoms, 12 k-points, spin-polarised): 13 to 17 s each on 4 vCPUs (AMD EPYC).", "PBEsol+U search for the lowest filling of the orbitals (20 atoms, 12 k-points, spin-polarised, light settings): 38 s on 4 vCPUs (AMD EPYC).", "Together these used 4.5 vCPU-hours."]}}